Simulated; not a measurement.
{"formula": "La2Pd4AlSn3", "space_group": "P-4m2", "property": "Bader charges", "method": {"name": "r²SCAN, with Bader's analysis of the density", "program": "our DFT code", "known_error": "In our tests on over 100 crystals, our DFT code's and VASP's mean charges of an element differed by 0.01 e in the median, and by about 0.3 e at most, in perchlorates, where our DFT code's match a calculation with all the electrons."}, "notes": ["Sites are numbered by element in the order of the structure's list, and are given only where an element's atoms differ by 0.05 e or more.", "A Bader charge is not an oxidation state: in a salt it's usually smaller, and in an alloy it also counts how the atoms share the space.", "Our own script averages the atoms' charges, and gives any maximum of the density on a bond between two like atoms of a non-metal or metalloid to those atoms.", "Electrons between the atoms, as in an electride, count as an atom's unless the density has a maximum there.", "The values leave out spin–orbit coupling."], "structure": {"cell": {"a": 4.542, "c": 10.669}, "sites": [["La", "2g", 0, 0.5, 0.2497], ["Pd", "1a", 0, 0, 0], ["Pd", "1b", 0.5, 0.5, 0], ["Pd", "2g", 0, 0.5, 0.6227], ["Al", "1c", 0.5, 0.5, 0.5], ["Sn", "1d", 0, 0, 0.5], ["Sn", "2g", 0, 0.5, 0.8688]], "relaxed_in": "r²SCAN", "starting_structure": "a calculated one from the Alexandria database"}, "values": {"mean_charges_e": {"La": 1.59, "Pd": -1.18, "Al": 1.25, "Sn": 0.1}, "charges_of_unlike_sites_e": {"Pd1": -0.77, "Pd2": -0.77, "Pd3": -1.59}, "mean_basin_volumes_Å3": {"La": 23.2, "Pd": 23.8, "Al": 11.9, "Sn": 22.2}}, "ground_state": {"method": "r²SCAN", "program": "our DFT code", "energy_above_hull_meV_per_atom": 35, "magnetic_order": "none"}, "run_times": {"this_property": ["Our DFT code, r²SCAN single point with Bader charges (10 atoms, 384 k-points): 51 s on 4 vCPUs (AMD EPYC)."]}}